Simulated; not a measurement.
{"formula": "Bi4O5I2", "space_group": "P2_1", "property": "electric field gradients and quadrupole couplings", "method": {"name": "r²SCAN", "program": "dft", "known_error": "In our tests on 74 crystals, 83 quadrupole couplings of various elements lay typically 10% from the measured ones, and within 25% four times in five, though small ones can be far off."}, "notes": ["The gradients are for atoms at rest. Vzz is the tensor's principal value of largest size. A coupling is the size of eQVzz/h, for the isotope's tabulated quadrupole moment Q (Stone, IAEA, INDC(NDS)-0833, 2021, and for Bi arXiv:2503.19488). A site's number counts its element's sites in the structure's order. The gradients are calculated with harder PAW data than usual, which can change the gradients at elements other than Bi by about a tenth.", "Spin–orbit coupling is left out, which can move the gradients at and beside Bi and I. In our tests it moved some heavy elements' by next to nothing, and Bi's in Bi₂Se₃ by over half.", "The remaining notes are on the crystal's structure and ground state.", "With spin–orbit coupling a gap in r²SCAN is usually too narrow, so it needn't be nearer the real one than the gap without."], "caution": "Some of these results are doubtful; see the notes after them.", "values": {"sites": {"Bi1": {"Vzz_1e21_V_per_m2": -41.1, "asymmetry": 0.47, "Vzz_axis": "at 25° to its shortest bond (to O)", "isotope": "209Bi", "quadrupole_coupling_size_MHz": 419, "highest_NQR_line_MHz": 68.7}, "Bi2": {"Vzz_1e21_V_per_m2": -37.7, "asymmetry": 0.61, "Vzz_axis": "at 28° to its shortest bond (to O)", "isotope": "209Bi", "quadrupole_coupling_size_MHz": 385, "highest_NQR_line_MHz": 62.2}, "Bi3": {"Vzz_1e21_V_per_m2": -57.2, "asymmetry": 0.25, "Vzz_axis": "at 49° to its shortest bond (to O)", "isotope": "209Bi", "quadrupole_coupling_size_MHz": 584, "highest_NQR_line_MHz": 96.8}, "Bi4": {"Vzz_1e21_V_per_m2": -43.6, "asymmetry": 0.37, "Vzz_axis": "at 35° to its shortest bond (to O)", "isotope": "209Bi", "quadrupole_coupling_size_MHz": 444, "highest_NQR_line_MHz": 73.3}, "Bi5": {"Vzz_1e21_V_per_m2": -41.1, "asymmetry": 0.36, "Vzz_axis": "at 32° to its shortest bond (to O)", "isotope": "209Bi", "quadrupole_coupling_size_MHz": 419, "highest_NQR_line_MHz": 69.2}, "Bi6": {"Vzz_1e21_V_per_m2": -60.0, "asymmetry": 0.32, "Vzz_axis": "along a", "isotope": "209Bi", "quadrupole_coupling_size_MHz": 612, "highest_NQR_line_MHz": 101}, "Bi7": {"Vzz_1e21_V_per_m2": -26.8, "asymmetry": 0.32, "Vzz_axis": "at 47° to its shortest bond (to O)", "isotope": "209Bi", "quadrupole_coupling_size_MHz": 274, "highest_NQR_line_MHz": 45.2}, "Bi8": {"Vzz_1e21_V_per_m2": -22.1, "asymmetry": 0.3, "Vzz_axis": "at 62° to its shortest bond (to O)", "isotope": "209Bi", "quadrupole_coupling_size_MHz": 225, "highest_NQR_line_MHz": 37.3}, "O1": {"Vzz_1e21_V_per_m2": -6.47, "asymmetry": 0.75, "isotope": "17O", "quadrupole_coupling_size_MHz": 4.01, "highest_NQR_line_MHz": 1.1}, "O2": {"Vzz_1e21_V_per_m2": 5.86, "asymmetry": 0.89, "isotope": "17O", "quadrupole_coupling_size_MHz": 3.63, "highest_NQR_line_MHz": 0.976}, "O3": {"Vzz_1e21_V_per_m2": -4.79, "asymmetry": 0.39, "isotope": "17O", "quadrupole_coupling_size_MHz": 2.96, "highest_NQR_line_MHz": 0.865}, "O4": {"Vzz_1e21_V_per_m2": -6.79, "asymmetry": 0.9, "isotope": "17O", "quadrupole_coupling_size_MHz": 4.2, "highest_NQR_line_MHz": 1.13}, "O5": {"Vzz_1e21_V_per_m2": -6.78, "asymmetry": 0.98, "isotope": "17O", "quadrupole_coupling_size_MHz": 4.2, "highest_NQR_line_MHz": 1.11}, "O6": {"Vzz_1e21_V_per_m2": -6.65, "asymmetry": 0.53, "isotope": "17O", "quadrupole_coupling_size_MHz": 4.12, "highest_NQR_line_MHz": 1.18}, "O7": {"Vzz_1e21_V_per_m2": -4.36, "asymmetry": 0.12, "isotope": "17O", "quadrupole_coupling_size_MHz": 2.7, "highest_NQR_line_MHz": 0.807}, "O8": {"Vzz_1e21_V_per_m2": -5.32, "asymmetry": 0.86, "isotope": "17O", "quadrupole_coupling_size_MHz": 3.3, "highest_NQR_line_MHz": 0.892}, "O9": {"Vzz_1e21_V_per_m2": -4.81, "asymmetry": 0.52, "isotope": "17O", "quadrupole_coupling_size_MHz": 2.98, "highest_NQR_line_MHz": 0.853}, "O10": {"Vzz_1e21_V_per_m2": -4.47, "asymmetry": 0.62, "isotope": "17O", "quadrupole_coupling_size_MHz": 2.77, "highest_NQR_line_MHz": 0.78}, "I1": {"Vzz_1e21_V_per_m2": 5.15, "asymmetry": 0.84, "isotope": "127I", "quadrupole_coupling_size_MHz": 85.7, "highest_NQR_line_MHz": 23.3}, "I2": {"Vzz_1e21_V_per_m2": -8.53, "asymmetry": 0.98, "isotope": "127I", "quadrupole_coupling_size_MHz": 142, "highest_NQR_line_MHz": 37.6}, "I3": {"Vzz_1e21_V_per_m2": 8.82, "asymmetry": 0.69, "isotope": "127I", "quadrupole_coupling_size_MHz": 147, "highest_NQR_line_MHz": 40.9}, "I4": {"Vzz_1e21_V_per_m2": 6.89, "asymmetry": 0.71, "isotope": "127I", "quadrupole_coupling_size_MHz": 115, "highest_NQR_line_MHz": 31.8}}}, "structure": {"cell": {"a": 11.437, "b": 5.74, "c": 15.093, "beta": 100.44}, "sites": [["Bi", "2a", 0.0745, 0, 0.2132], ["Bi", "2a", 0.0891, 0.0294, 0.957], ["Bi", "2a", 0.1213, 0.9126, 0.7031], ["Bi", "2a", 0.233, 0.4294, 0.3617], ["Bi", "2a", 0.2293, 0.4679, 0.1126], ["Bi", "2a", 0.27, 0.4143, 0.8533], ["Bi", "2a", 0.4081, 0.9193, 0.296], ["Bi", "2a", 0.427, 0.917, 0.5398], ["O", "2a", 0.0556, 0.366, 0.2788], ["O", "2a", 0.0803, 0.7049, 0.0875], ["O", "2a", 0.0828, 0.2025, 0.0931], ["O", "2a", 0.1403, 0.1549, 0.8092], ["O", "2a", 0.1375, 0.655, 0.8043], ["O", "2a", 0.1809, 0.3802, 0.9638], ["O", "2a", 0.2566, 0.165, 0.2574], ["O", "2a", 0.2546, 0.6803, 0.2597], ["O", "2a", 0.4239, 0.1557, 0.4192], ["O", "2a", 0.4252, 0.6768, 0.4197], ["I", "2a", 0.1015, 0.8878, 0.4383], ["I", "2a", 0.2753, 0.41, 0.615], ["I", "2a", 0.3775, 0.8998, 0.0437], ["I", "2a", 0.445, 0.9119, 0.7776]], "relaxed_in": "r²SCAN", "starting_structure": "a measured one from the Crystallography Open Database"}, "ground_state": {"method": "r²SCAN", "program": "dft", "energy_above_hull_meV_per_atom": 0, "magnetic_order": "none"}, "notes_on_the_results": {"notes": ["By Löwdin's projections, Bi3's p orbital along the axis of Vzz holds 0.72 electrons, and the two across it 0.54 each on average; Bi4's p orbital along the axis of Vzz holds 0.66 electrons, and the two across it 0.55 each on average; Bi6's p orbital along the axis of Vzz holds 0.73 electrons, and the two across it 0.54 each on average. These counts move charge from anions to cations, so they compare only between sites with like neighbours, and to about 0.03 electron. In our tests an imbalance of under 0.2 electron followed the gradient poorly.", "Where the asymmetry is near 1, Vzz's sign and axis say little.", "The remaining notes are on the crystal's structure and ground state.", "The ground state's band edges weren't searched for again with spin–orbit coupling, so its gap with that may be too wide.", "Without spin–orbit coupling, a wide gap in r²SCAN of an oxide of Bi is typically within about 10% of the measured edge of absorption."]}, "run_times": {"this_property": ["r²SCAN single point with electric field gradients (44 atoms, 48 k-points, 800 eV cutoff): 6.2 min on 16 vCPUs (Intel Xeon).", "r²SCAN single point (44 atoms, 48 k-points): 2.2 min on 16 vCPUs (Intel Xeon).", "Together these used 2.2 vCPU-hours."]}}